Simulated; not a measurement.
{"formula": "LaPS4", "space_group": "P2_1/m", "property": "band gap", "method": {"name": "HSE06, without phonons or spin–orbit coupling, but for the values that name the coupling", "program": "dft", "known_error": "In our tests on 150 semiconductors to which it gave 1 to 4 eV, HSE06 missed the measured gap by 0.3 eV on average, and was up to about 1 eV too narrow in ionic ones."}, "notes": ["HSE06's band edges were sought on its k-mesh, at points where the ground state's bands lie at or near their edges, and where its own levels pointed to a narrower gap. So a place that symmetry doesn't fix is usually taken from those bands, and is only rough.", "Coordinates of k are in the reciprocal axes of the conventional cell."], "caution": "The crystal's structure or ground state is in some doubt; see the notes after the results.", "values": {"band_gap_eV": 3.09, "gap_type": "indirect", "valence_top_at": "near k = (0.17, 0, −0.47)", "conduction_bottom_at": "zone-boundary point k = (0.5, 0, −0.5)", "least_direct_gap_eV": 3.13, "least_direct_gap_at": "near k = (0.14, 0, −0.42)", "band_gap_with_spin_orbit_eV": 3.09}, "structure": {"cell": {"a": 6.738, "b": 6.466, "c": 6.928, "beta": 94.48}, "sites": [["La", "2e", 0.2197, 0.25, 0.4258], ["P", "2e", 0.7098, 0.25, 0.2837], ["S", "2e", 0.4617, 0.25, 0.1063], ["S", "2e", 0.6485, 0.25, 0.5735], ["S", "4f", 0.1118, -0.0003, 0.7601]], "relaxed_in": "r²SCAN+rVV10", "starting_structure": "a calculated one from the Open Quantum Materials Database"}, "ground_state": {"method": "r²SCAN+rVV10", "program": "dft", "energy_above_hull_meV_per_atom": 48, "band_gap_eV": 2.43, "magnetic_order": "none"}, "notes_on_the_results": {"notes": ["Spin–orbit coupling doesn't change the gap in r²SCAN on this structure, and so is taken not to change HSE06's.", "The remaining notes are on the crystal's structure and ground state.", "The crystal lies 48 meV per atom above another structure of this formula, one from the Materials Project in space group I4_1/acd."]}, "run_times": {"this_property": ["HSE06 single point with band energies (12 atoms, 36 k-points, bands at 8 k-points): 16 s on 16 vCPUs (AMD EPYC).", "r²SCAN single point, 2 runs (12 atoms): 7 s (36 k-points) and 12 s (128 k-points) on 4 vCPUs (AMD EPYC).", "r²SCAN single point with band energies (12 atoms, 36 k-points, bands at 84 k-points): 7 s on 16 vCPUs (AMD EPYC).", "r²SCAN single point with band energies, 2 runs (12 atoms, 36 k-points): 6 s (bands at 20 k-points) and 14 s (bands at 39 k-points) on 4 vCPUs (AMD EPYC).", "r²SCAN+SOC single point with band energies (12 atoms, 36 k-points, with a search for the band edges over many further k-points): 14 s on 16 vCPUs (AMD EPYC).", "Together these used 12 vCPU-minutes.", "Of these, the runs added for a study of the band edges with spin–orbit coupling (methods run: r²SCAN, r²SCAN+SOC) used 8.2 vCPU-minutes.", "A calculation may also rest on runs that weren't added for it."]}}